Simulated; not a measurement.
{"formula": "SrCoIn4", "space_group": "Cmcm", "property": "Bader charges", "method": {"name": "r²SCAN, with Bader's analysis of the density", "program": "our DFT code", "known_error": "In our tests on over 100 crystals, our DFT code's and VASP's mean charges of an element differed by 0.01 e in the median, and by about 0.3 e at most, in perchlorates, where our DFT code's match a calculation with all the electrons."}, "notes": ["Sites are numbered by element in the order of the structure's list, and are given only where an element's atoms differ by 0.05 e or more.", "A Bader charge is not an oxidation state: in a salt it's usually smaller, and in an alloy it also counts how the atoms share the space.", "Our own script averages the atoms' charges, and gives any maximum of the density on a bond between two like atoms of a non-metal or metalloid to those atoms.", "Electrons between the atoms, as in an electride, count as an atom's unless the density has a maximum there.", "The remaining notes are on the crystal's structure and ground state.", "r²SCAN puts the magnetic metals Cr, Fe and Co too low in energy beside many of their compounds, so one that has been made can seem unstable, most of all where that element is among its competing phases.", "A non-collinear magnetic order, of which none was calculated, may be lower.", "r²SCAN can give a metal moments that are too large, or that the real one lacks, and can choose the wrong order."], "caution": "The crystal's structure or ground state is in some doubt; see the notes after the results.", "structure": {"cell": {"a": 4.492, "b": 17.289, "c": 7.426}, "sites": [["Sr", "4c", 0, 0.3773, 0.25], ["Co", "4c", 0, 0.7249, 0.25], ["In", "4a", 0, 0, 0], ["In", "4c", 0, 0.5745, 0.25], ["In", "8f", 0, 0.1896, 0.0521]], "relaxed_in": "r²SCAN", "starting_structure": "a calculated one from the Alexandria database"}, "values": {"mean_charges_e": {"Sr": 1.33, "Co": -0.45, "In": -0.22}, "charges_of_unlike_sites_e": {"In1": -0.34, "In2": -0.19, "In3": -0.17}, "mean_basin_volumes_Å3": {"Sr": 19.8, "Co": 17.4, "In": 26.7}}, "ground_state": {"method": "r²SCAN", "program": "our DFT code", "energy_above_hull_meV_per_atom": 91, "magnetic_order": "antiferromagnetic"}, "notes_on_the_results": {"notes": ["The remaining notes are on the crystal's structure and ground state.", "Another structure of this formula, one built by analogy with a form of SrIrIn₄, in space group Pmma, lies 10 meV per atom below the crystal.", "In its magnetic order, a distortion strains the crystal by up to 0.2% and shifts atoms by up to 0.02 Å, which is averaged out in the structure that is given."]}, "run_times": {"this_property": ["Our DFT code, r²SCAN single point with Bader charges (24 atoms, 168 k-points, spin-polarised): 2.4 min on 16 vCPUs (AMD EPYC)."]}}